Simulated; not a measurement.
{"formula": "Ti4CuInC2", "space_group": "P-6m2", "property": "relaxed structure and formation energy", "method": {"name": "r²SCAN", "program": "dft", "known_error": "On alloys and other crystals with few anions or none in our tests, it missed measured formation enthalpies by 0.05 eV per atom and volumes by 1.5% on average. Its competing phases and elements may have used any of our builds. Put on one zero, their energies agreed within 0.13 meV per atom in nine of ten, but about one magnetic run in fifty ended in another state."}, "notes": ["A learned potential took the relaxation's first steps, and DFT finished it. No distortion of lower symmetry was looked for, except any that an order of spins or orbitals brings, so the crystal may be unstable against one.", "The hull is built from a list of measured and predicted phases of these elements, in the same method. Most of those were relaxed by a learned potential and then loosely by DFT, which in a few left the potential's cell as it was.", "In our tests the cohesive energies of 22 transition metals missed by 0.4 eV per atom on average, and a compound carries its elements' errors in proportion.", "The states at the Fermi level are averaged over about 0.1 eV.", "A label such as Ti1 counts that element's sites, in the structure's order.", "Our list of phases has no other structure of this formula, so none was compared."], "caution": "Some of these results are doubtful; see the notes after them.", "structure": {"cell": {"a": 3.081, "c": 13.594}, "sites": [["Ti", "2g", 0, 0, 0.3208], ["Ti", "2h", "1/3", "2/3", 0.1519], ["Cu", "1a", 0, 0, 0], ["In", "1d", "1/3", "2/3", 0.5], ["C", "2i", "2/3", "1/3", 0.2386]], "relaxed_in": "r²SCAN", "before_relaxation": {"source": "a calculated one from the Open Quantum Materials Database", "space_group": "P-6m2", "cell": {"a": 3.087, "c": 13.691}, "sites": [["Ti", "2g", 0, 0, 0.3219], ["Ti", "2h", "1/3", "2/3", 0.1533], ["Cu", "1a", 0, 0, 0], ["In", "1d", "1/3", "2/3", 0.5], ["C", "2i", "2/3", "1/3", 0.2393]]}}, "values": {"formation_energy_eV_per_atom": -0.614, "energy_above_hull_meV_per_atom": 90, "cohesive_energy_eV_per_atom": 5.65, "band_gap_eV": 0.0, "states_at_fermi_level_per_eV_per_atom": 0.5, "unenhanced_sommerfeld_coefficient_mJ_per_K2_per_mol_of_atoms": 1.18, "density_g_per_cm3": 5.85, "volume_Å3_per_atom": 13.97, "magnetic_order": "ferromagnetic", "kind_of_order_is_decided_in_this_method": false, "net_moment_μB_per_formula_unit": 0.75, "dimensions_of_bonding": 3, "is_polar": false, "nearest_neighbours_Å": {"Ti–C": 2.1, "Ti–Cu": 2.73, "Ti–In": 3.02}, "neighbours": {"Ti1": "3 C at 2.10 Å, 9 Ti (3 at 2.90 and 6 at 3.08 Å) and 3 In at 3.02 Å", "Ti2": "3 C at 2.13 Å, 3 Cu at 2.73 Å and 9 Ti (3 at 2.90 and 6 at 3.08 Å)", "Cu": "6 Ti at 2.73 Å and 6 Cu at 3.08 Å [anticuboctahedron]", "In": "6 Ti at 3.02 Å and 6 In at 3.08 Å [anticuboctahedron]", "C": "6 Ti (3 at 2.10 and 3 at 2.13 Å) [CTi₆ octahedron, angles 87 to 94°]"}, "lowest_mixture_of_other_formulas": [{"formula": "Ti2InC", "space_group": "P6_3/mmc", "share_of_atoms": 0.5, "formation_energy_eV_per_atom": -0.794, "structure_is_from": "the Materials Project"}, {"formula": "Ti3C2", "space_group": "Fddd", "share_of_atoms": 0.312, "formation_energy_eV_per_atom": -0.903, "structure_is_from": "Alexandria"}, {"formula": "TiCu2", "space_group": "Cmcm", "share_of_atoms": 0.188, "formation_energy_eV_per_atom": -0.129, "structure_is_from": "the Materials Project"}], "energy_above_that_mixture_meV_per_atom": 90}, "notes_on_the_results": {"notes": ["Through its 3 C, each Ti shares edges with 3 Ti, and corners with 9 Ti (Ti–C–Ti 92 to 179°). That count leaves out Cu and In.", "The formation energy is relative to ω-Ti (lower in r²SCAN than its usual form), fcc Cu, tetragonal In and graphite.", "The magnetic order is undecided, since a rougher run with opposed spins, which are slight within the atomic spheres, ended near or below parallel spins and wasn't followed up. DFT often gives a metal weak moments that the real one lacks, so this one's may not be real."]}, "run_times": {"relaxation_and_ground_state": ["The learned potential PET-MAD, first guess at the structure, which DFT may not use (8 atoms): 20 s on 4 vCPUs (AMD EPYC).", "r²SCAN single point, 8 runs (8 atoms): from 13 s (432 k-points, light settings) to 64 s (432 k-points, spin-polarised, light settings) on 4 vCPUs (Intel Xeon), summing to 4.6 min.", "r²SCAN single point, 3 runs (16 atoms, 288 k-points, spin-polarised, light settings): 20 to 51 s each on 16 vCPUs (Intel Xeon), summing to 1.8 min.", "r²SCAN relaxation (8 atoms, 432 k-points, spin-polarised, 7 steps): 21 s on 16 vCPUs (Intel Xeon).", "r²SCAN relaxation (8 atoms, 432 k-points, 4 steps): 17 s on 4 vCPUs (Intel Xeon).", "r²SCAN single point with band energies (8 atoms, 1,024 k-points, bands at 164 k-points, spin-polarised): 12 s on 16 vCPUs (AMD EPYC).", "Together these used 58 vCPU-minutes."]}}